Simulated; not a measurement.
{"material": "amorphous Ca₀.₆Y₀.₄O₁.₂ on GaN", "family": "amorphous insulators on GaN and silicon carbide", "design": {"channel": "GaN", "host": "Ca", "guest": "Y", "share": 0.4, "nitrogen": 0}, "what": "one periodic stack of partly crystallised Ca₀.₆Y₀.₄O₁.₂ and GaN(0001), with two interfaces", "formula": "Ca30Ga120Y20H18N120O69", "method": "Quenched from the melt with the learned potential PET-MAD, and partly relaxed in r²SCAN with the channel's inner planes held. The barriers use this stack's line-up, HSE06 edges for the channel, and dielectric-dependent PBE0 edges for the vibrating glass. The channel is two mirrored halves, whose backs are capped with hydrogen and face each other across a gap.", "check_against_measurements": {"summary": "Barriers for holes were compared with 18 photoemission values from three groups, mostly of simple oxides on GaN. A change of insulator within one group's values was 0.63 eV off, against 1.03 eV for predicting no change, but among the metal oxides alone it was hardly better than predicting no change. Barriers for electrons failed the same check (1.6 eV off, no better than no change), and oxynitrides, the interface's own dipole and the other properties are unchecked.", "properties": {"barrier for holes": {"bar": "missed, with an error in a change of 0.63 eV, where 0.5 was allowed and predicting no change gives 1.03", "least_change_taken_as_resolved": "0.65 eV"}}, "failed": {"barrier for electrons": "an error in a change of 1.63 eV, against a bar of 0.50 and 1.60 for predicting no change"}}, "known_limit": "Against 12 measured cases on GaN and SiC, ten of this method's conduction edges were within about 0.8 eV, as often high as low. MgO's was about 3 eV too low, and that of an oxide of Al and Ti 1.5 eV too high. So a change in the barrier for electrons between insulators was no better than predicting none.", "caveats": ["By our own rule, a cell is partly crystallised if its cations' strongest Bragg peak is over half a perfect crystal's. Glassy ones have 0.15 to 0.4 of it, and some lie between.", "The hybrid's gaps of these glasses can miss those of real films by about 2 eV either way. Silica's is 9.9 eV against a measured 8.9 (Afanas'ev and Stesmans, 2000), and MgO's barriers on GaN are 2.3 eV for holes and 0.1 for electrons, against a measured 1.2 and 2.8 (Supardan and colleagues, 2019)."], "caution": "Some of these results are doubtful; see the notes after them.", "quench_ps": 13.8, "partly_crystallised": true, "strongest_bragg_peak_of_the_cations": 0.514, "barriers_ev": {"electrons": 0.518, "holes": 1.515}, "r2scan_gap_at_one_k_point_ev": 2.411, "largest_force_left_ev_angstrom": 0.358, "structure_from_learned_potential": {"lattice_angstrom": [[9.567, 5.524, 0.0], [-9.567, 5.524, 0.0], [0.0, 0.0, 51.184]], "sites_fractional": [["Ga", 0.9854, 0.4883, 0.5495], ["Ga", 0.1744, 0.8262, 0.5481], ["Ga", 0.9993, 0.001, 0.5479], ["Ga", 0.1719, 0.3461, 0.5492], ["Ga", 0.3364, 0.6663, 0.5481], ["Ga", 0.3163, 0.1527, 0.5496], ["Ga", 0.5107, 0.4948, 0.549], ["Ga", 0.6582, 0.8282, 0.5485], ["Ga", 0.5075, 0.0169, 0.5486], ["Ga", 0.6667, 0.3311, 0.5416], ["Ga", 0.8427, 0.6801, 0.5496], ["Ga", 0.8382, 0.1596, 0.5486], ["N", 0.1601, 0.6528, 0.5361], ["N", 0.3335, 0.9988, 0.5354], ["N", 0.1637, 0.1725, 0.5359], ["N", 0.346, 0.5031, 0.5358], ["N", 0.4986, 0.8416, 0.536], ["N", 0.4927, 0.3204, 0.5361], ["N", 0.6704, 0.6666, 0.5361], ["N", 0.8286, 0.9914, 0.5351], ["N", 0.6781, 0.171, 0.5343], ["N", 0.8296, 0.5051, 0.5357], ["N", 0.0108, 0.8383, 0.5355], ["N", 0.9983, 0.331, 0.5358], ["Ga", 0.1658, 0.6646, 0.4979], ["Ga", 0.3332, 0.9999, 0.4976], ["Ga", 0.1661, 0.1677, 0.4979], ["Ga", 0.3348, 0.5002, 0.4979], ["Ga", 0.4999, 0.8345, 0.4979], ["Ga", 0.4968, 0.3316, 0.4971], ["Ga", 0.6674, 0.6669, 0.498], ["Ga", 0.8327, 0.9986, 0.4975], ["Ga", 0.6681, 0.1651, 0.4964], ["Ga", 0.8352, 0.5029, 0.497], ["Ga", 0.0018, 0.8344, 0.4977], ["Ga", 0.9999, 0.333, 0.4979], ["N", 0.0, 0.5, 0.4849], ["N", 0.1667, 0.8333, 0.4849], ["N", 0.0, 0.0, 0.4849], ["N", 0.1667, 0.3333, 0.4849], ["N", 0.3333, 0.6667, 0.4849], ["N", 0.3333, 0.1667, 0.4849], ["N", 0.5, 0.5, 0.4849], ["N", 0.6667, 0.8333, 0.4849], ["N", 0.5, 0.0, 0.4849], ["N", 0.6667, 0.3333, 0.4849], ["N", 0.8333, 0.6667, 0.4849], ["N", 0.8333, 0.1667, 0.4849], ["Ga", 0.0, 0.5, 0.4467], ["Ga", 0.1667, 0.8333, 0.4467], ["Ga", 0.0, 0.0, 0.4467], ["Ga", 0.1667, 0.3333, 0.4467], ["Ga", 0.3333, 0.6667, 0.4467], ["Ga", 0.3333, 0.1667, 0.4467], ["Ga", 0.5, 0.5, 0.4467], ["Ga", 0.6667, 0.8333, 0.4467], ["Ga", 0.5, 0.0, 0.4467], ["Ga", 0.6667, 0.3333, 0.4467], ["Ga", 0.8333, 0.6667, 0.4467], ["Ga", 0.8333, 0.1667, 0.4467], ["N", 0.1667, 0.6667, 0.4342], ["N", 0.3333, 1.0, 0.4342], ["N", 0.1667, 0.1667, 0.4342], ["N", 0.3333, 0.5, 0.4342], ["N", 0.5, 0.8333, 0.4342], ["N", 0.5, 0.3333, 0.4342], ["N", 0.6667, 0.6667, 0.4342], ["N", 0.8333, 1.0, 0.4342], ["N", 0.6667, 0.1667, 0.4342], ["N", 0.8333, 0.5, 0.4342], ["N", 0.0, 0.8333, 0.4342], ["N", 1.0, 0.3333, 0.4342], ["Ga", 0.1667, 0.6667, 0.3959], ["Ga", 0.3333, 1.0, 0.3959], ["Ga", 0.1667, 0.1667, 0.3959], ["Ga", 0.3333, 0.5, 0.3959], ["Ga", 0.5, 0.8333, 0.3959], ["Ga", 0.5, 0.3333, 0.3959], ["Ga", 0.6667, 0.6667, 0.3959], ["Ga", 0.8333, 1.0, 0.3959], ["Ga", 0.6667, 0.1667, 0.3959], ["Ga", 0.8333, 0.5, 0.3959], ["Ga", 0.0, 0.8333, 0.3959], ["Ga", 1.0, 0.3333, 0.3959], ["N", 0.0, 0.5, 0.3834], ["N", 0.1667, 0.8333, 0.3834], ["N", 0.0, 0.0, 0.3834], ["N", 0.1667, 0.3333, 0.3834], ["N", 0.3333, 0.6667, 0.3834], ["N", 0.3333, 0.1667, 0.3834], ["N", 0.5, 0.5, 0.3834], ["N", 0.6667, 0.8333, 0.3834], ["N", 0.5, 0.0, 0.3834], ["N", 0.6667, 0.3333, 0.3834], ["N", 0.8333, 0.6667, 0.3834], ["N", 0.8333, 0.1667, 0.3834], ["Ga", 0.0, 0.5, 0.3452], ["Ga", 0.1667, 0.8333, 0.3452], ["Ga", 0.0, 0.0, 0.3452], ["Ga", 0.1667, 0.3333, 0.3452], ["Ga", 0.3333, 0.6667, 0.3452], ["Ga", 0.3333, 0.1667, 0.3452], ["Ga", 0.5, 0.5, 0.3452], ["Ga", 0.6667, 0.8333, 0.3452], ["Ga", 0.5, 0.0, 0.3452], ["Ga", 0.6667, 0.3333, 0.3452], ["Ga", 0.8333, 0.6667, 0.3452], ["Ga", 0.8333, 0.1667, 0.3452], ["N", 0.1667, 0.6667, 0.3327], ["N", 0.3333, 1.0, 0.3327], ["N", 0.1667, 0.1667, 0.3327], ["N", 0.3333, 0.5, 0.3327], ["N", 0.5, 0.8333, 0.3327], ["N", 0.5, 0.3333, 0.3327], ["N", 0.6667, 0.6667, 0.3327], ["N", 0.8333, 1.0, 0.3327], ["N", 0.6667, 0.1667, 0.3327], ["N", 0.8333, 0.5, 0.3327], ["N", 0.0, 0.8333, 0.3327], ["N", 1.0, 0.3333, 0.3327], ["H", 0.3333, 1.0, 0.3128], ["H", 0.1667, 0.1667, 0.3128], ["H", 0.3333, 0.5, 0.3128], ["H", 0.5, 0.8333, 0.3128], ["H", 0.6667, 0.6667, 0.3128], ["H", 0.6667, 0.1667, 0.3128], ["H", 0.8333, 0.5, 0.3128], ["H", 0.0, 0.8333, 0.3128], ["H", 1.0, 0.3333, 0.3128], ["Ga", 0.9902, 0.4882, 0.001], ["Ga", 0.1619, 0.829, 0.0005], ["Ga", 0.994, 0.9973, 0.0082], ["Ga", 0.1688, 0.3304, 0.9993], ["Ga", 0.3217, 0.6663, 0.9989], ["Ga", 0.3237, 0.1522, 0.9993], ["Ga", 0.4943, 0.4974, 0.9985], ["Ga", 0.6544, 0.8203, 0.9962], ["Ga", 0.502, 0.9998, 0.0006], ["Ga", 0.6582, 0.338, 0.9985], ["Ga", 0.8338, 0.6644, 0.9999], ["Ga", 0.8281, 0.162, 0.9976], ["N", 0.1553, 0.6597, 0.0131], ["N", 0.3314, 0.9929, 0.013], ["N", 0.1635, 0.1629, 0.0135], ["N", 0.3298, 0.5018, 0.0118], ["N", 0.4961, 0.8288, 0.0118], ["N", 0.487, 0.3268, 0.0119], ["N", 0.664, 0.6622, 0.0114], ["N", 0.822, 0.9913, 0.0111], ["N", 0.6675, 0.1717, 0.0116], ["N", 0.8269, 0.496, 0.013], ["N", 0.9974, 0.832, 0.0138], ["N", 0.9975, 0.323, 0.0121], ["Ga", 0.1658, 0.6655, 0.0508], ["Ga", 0.3335, 0.9994, 0.0508], ["Ga", 0.1689, 0.1687, 0.0517], ["Ga", 0.3335, 0.5009, 0.05], ["Ga", 0.4994, 0.8323, 0.05], ["Ga", 0.4988, 0.333, 0.05], ["Ga", 0.6661, 0.6662, 0.0498], ["Ga", 0.8286, 0.9989, 0.0508], ["Ga", 0.6672, 0.1685, 0.05], ["Ga", 0.8322, 0.499, 0.0507], ["Ga", 0.9999, 0.831, 0.0519], ["Ga", 0.9999, 0.3316, 0.0502], ["N", 0.0, 0.5, 0.0632], ["N", 0.1667, 0.8333, 0.0632], ["N", 0.0, 0.0, 0.0632], ["N", 0.1667, 0.3333, 0.0632], ["N", 0.3333, 0.6667, 0.0632], ["N", 0.3333, 0.1667, 0.0632], ["N", 0.5, 0.5, 0.0632], ["N", 0.6667, 0.8333, 0.0632], ["N", 0.5, 0.0, 0.0632], ["N", 0.6667, 0.3333, 0.0632], ["N", 0.8333, 0.6667, 0.0632], ["N", 0.8333, 0.1667, 0.0632], ["Ga", 0.0, 0.5, 0.1015], ["Ga", 0.1667, 0.8333, 0.1015], ["Ga", 0.0, 0.0, 0.1015], ["Ga", 0.1667, 0.3333, 0.1015], ["Ga", 0.3333, 0.6667, 0.1015], ["Ga", 0.3333, 0.1667, 0.1015], ["Ga", 0.5, 0.5, 0.1015], ["Ga", 0.6667, 0.8333, 0.1015], ["Ga", 0.5, 0.0, 0.1015], ["Ga", 0.6667, 0.3333, 0.1015], ["Ga", 0.8333, 0.6667, 0.1015], ["Ga", 0.8333, 0.1667, 0.1015], ["N", 0.1667, 0.6667, 0.114], ["N", 0.3333, 1.0, 0.114], ["N", 0.1667, 0.1667, 0.114], ["N", 0.3333, 0.5, 0.114], ["N", 0.5, 0.8333, 0.114], ["N", 0.5, 0.3333, 0.114], ["N", 0.6667, 0.6667, 0.114], ["N", 0.8333, 1.0, 0.114], ["N", 0.6667, 0.1667, 0.114], ["N", 0.8333, 0.5, 0.114], ["N", 0.0, 0.8333, 0.114], ["N", 1.0, 0.3333, 0.114], ["Ga", 0.1667, 0.6667, 0.1522], ["Ga", 0.3333, 1.0, 0.1522], ["Ga", 0.1667, 0.1667, 0.1522], ["Ga", 0.3333, 0.5, 0.1522], ["Ga", 0.5, 0.8333, 0.1522], ["Ga", 0.5, 0.3333, 0.1522], ["Ga", 0.6667, 0.6667, 0.1522], ["Ga", 0.8333, 1.0, 0.1522], ["Ga", 0.6667, 0.1667, 0.1522], ["Ga", 0.8333, 0.5, 0.1522], ["Ga", 0.0, 0.8333, 0.1522], ["Ga", 1.0, 0.3333, 0.1522], ["N", 0.0, 0.5, 0.1647], ["N", 0.1667, 0.8333, 0.1647], ["N", 0.0, 0.0, 0.1647], ["N", 0.1667, 0.3333, 0.1647], ["N", 0.3333, 0.6667, 0.1647], ["N", 0.3333, 0.1667, 0.1647], ["N", 0.5, 0.5, 0.1647], ["N", 0.6667, 0.8333, 0.1647], ["N", 0.5, 0.0, 0.1647], ["N", 0.6667, 0.3333, 0.1647], ["N", 0.8333, 0.6667, 0.1647], ["N", 0.8333, 0.1667, 0.1647], ["Ga", 0.0, 0.5, 0.203], ["Ga", 0.1667, 0.8333, 0.203], ["Ga", 0.0, 0.0, 0.203], ["Ga", 0.1667, 0.3333, 0.203], ["Ga", 0.3333, 0.6667, 0.203], ["Ga", 0.3333, 0.1667, 0.203], ["Ga", 0.5, 0.5, 0.203], ["Ga", 0.6667, 0.8333, 0.203], ["Ga", 0.5, 0.0, 0.203], ["Ga", 0.6667, 0.3333, 0.203], ["Ga", 0.8333, 0.6667, 0.203], ["Ga", 0.8333, 0.1667, 0.203], ["N", 0.1667, 0.6667, 0.2155], ["N", 0.3333, 1.0, 0.2155], ["N", 0.1667, 0.1667, 0.2155], ["N", 0.3333, 0.5, 0.2155], ["N", 0.5, 0.8333, 0.2155], ["N", 0.5, 0.3333, 0.2155], ["N", 0.6667, 0.6667, 0.2155], ["N", 0.8333, 1.0, 0.2155], ["N", 0.6667, 0.1667, 0.2155], ["N", 0.8333, 0.5, 0.2155], ["N", 0.0, 0.8333, 0.2155], ["N", 1.0, 0.3333, 0.2155], ["H", 0.3333, 1.0, 0.2354], ["H", 0.1667, 0.1667, 0.2354], ["H", 0.3333, 0.5, 0.2354], ["H", 0.5, 0.8333, 0.2354], ["H", 0.6667, 0.6667, 0.2354], ["H", 0.6667, 0.1667, 0.2354], ["H", 0.8333, 0.5, 0.2354], ["H", 0.0, 0.8333, 0.2354], ["H", 1.0, 0.3333, 0.2354], ["O", 0.8367, 0.1276, 0.5841], ["Y", 0.0855, 0.8861, 0.6038], ["O", 0.6736, 0.326, 0.63], ["Ca", 0.726, 0.3574, 0.7786], ["O", 0.9569, 0.0647, 0.8005], ["O", 0.8574, 0.8513, 0.9182], ["Y", 0.8202, 0.2653, 0.6109], ["Ca", 0.7414, 0.9623, 0.931], ["O", 0.7629, 0.5485, 0.6826], ["Ca", 0.4263, 0.8843, 0.6031], ["Y", 0.2387, 0.7963, 0.6606], ["O", 0.8711, 0.6812, 0.9651], ["Ca", 0.1647, 0.4313, 0.7758], ["Ca", 0.6755, 0.6517, 0.7084], ["O", 0.149, 0.8286, 0.965], ["O", 0.4844, 0.1824, 0.8595], ["O", 0.4927, 0.9344, 0.69], ["Ca", 0.0183, 0.3194, 0.9437], ["Y", 0.7067, 0.0822, 0.7187], ["Ca", 0.5423, 0.0461, 0.8829], ["O", 0.2695, 0.1223, 0.5851], ["O", 0.4397, 0.8199, 0.9131], ["Y", 0.1393, 0.0715, 0.782], ["Ca", 0.9211, 0.1409, 0.6653], ["O", 0.317, 0.8986, 0.8626], ["Ca", 0.9388, 0.7585, 0.8893], ["O", 0.0426, 0.611, 0.8528], ["O", 0.1496, 0.246, 0.6814], ["O", 0.6275, 0.8015, 0.5842], ["Y", 0.6533, 0.2023, 0.9423], ["O", 0.12, 0.0349, 0.7401], ["Y", 0.0402, 0.4394, 0.8299], ["O", 0.1885, 0.3151, 0.9639], ["Ca", 0.547, 0.4517, 0.6602], ["O", 0.6628, 0.5173, 0.7423], ["O", 0.9523, 0.1769, 0.733], ["O", 0.3665, 0.0007, 0.636], ["O", 0.0383, 0.7137, 0.6374], ["O", 0.3536, 0.3659, 0.6326], ["O", 0.7708, 0.23, 0.684], ["O", 0.716, 0.0348, 0.6366], ["O", 0.469, 0.2216, 0.6795], ["O", 0.1399, 0.8177, 0.9131], ["O", 0.8201, 0.1441, 0.9614], ["Y", 0.4586, 0.4106, 0.7599], ["Y", 0.154, 0.831, 0.8359], ["Ca", 0.4775, 0.1422, 0.817], ["O", 0.0108, 0.0019, 0.6365], ["Y", 0.3568, 0.2995, 0.9419], ["O", 0.241, 0.2433, 0.856], ["Y", 0.0101, 0.6299, 0.9427], ["O", 0.2432, 0.5016, 0.8171], ["Ca", 0.3084, 0.0424, 0.7156], ["O", 0.4872, 0.5039, 0.9624], ["O", 0.9487, 0.3721, 0.7901], ["O", 0.7968, 0.8825, 0.6916], ["O", 0.2842, 0.1105, 0.9644], ["O", 0.3876, 0.4723, 0.9113], ["O", 0.6599, 0.6824, 0.6325], ["O", 0.8871, 0.7222, 0.5846], ["Ca", 0.9339, 0.8101, 0.6661], ["Ca", 0.1398, 0.5702, 0.6034], ["O", 0.6356, 0.3588, 0.9629], ["O", 0.708, 0.9502, 0.7505], ["Ca", 0.3625, 0.3797, 0.8224], ["O", 0.6686, 0.1553, 0.8013], ["O", 0.7518, 0.1726, 0.9073], ["O", 0.2516, 0.2913, 0.7833], ["O", 0.4452, 0.1113, 0.9166], ["Ca", 0.7028, 0.6053, 0.9387], ["Y", 0.1758, 0.2564, 0.7226], ["Y", 0.1964, 0.3467, 0.8888], ["O", 0.4767, 0.5929, 0.6856], ["Y", 0.4633, 0.5898, 0.6061], ["O", 0.5381, 0.0922, 0.5822], ["O", 0.3603, 0.694, 0.6364], ["O", 0.5499, 0.4735, 0.5843], ["Y", 0.3398, 0.9117, 0.9408], ["O", 0.2414, 0.9829, 0.8043], ["O", 0.1812, 0.3925, 0.5839], ["Ca", 0.4732, 0.2324, 0.6038], ["O", 0.9231, 0.4514, 0.5847], ["O", 0.1848, 0.1719, 0.9116], ["Y", 0.4283, 0.6471, 0.9392], ["O", 0.0666, 0.9311, 0.8584], ["O", 0.3877, 0.2592, 0.7303], ["Ca", 0.2479, 0.1296, 0.6595], ["O", 0.5217, 0.0171, 0.9649], ["Ca", 0.8914, 0.95, 0.7323], ["Ca", 0.5833, 0.8005, 0.6619], ["Y", 0.8129, 0.1241, 0.7797], ["O", 0.2965, 0.6844, 0.9634], ["O", 0.6314, 0.793, 0.9602], ["Y", 0.5703, 0.1199, 0.6601], ["O", 0.1029, 0.4752, 0.9083], ["Ca", 0.9214, 0.4673, 0.6701], ["O", 0.3496, 0.6717, 0.5835], ["O", 0.2985, 0.4767, 0.7399], ["Y", 0.2897, 0.0928, 0.8793], ["O", 0.5272, 0.3539, 0.7966], ["O", 0.0016, 0.3532, 0.6383], ["Ca", 0.8918, 0.3906, 0.8883], ["O", 0.8482, 0.5499, 0.9117], ["O", 0.0024, 0.2911, 0.8604], ["O", 0.6821, 0.2215, 0.7426], ["O", 0.9913, 0.0014, 0.5837], ["O", 0.2026, 0.8103, 0.5836], ["O", 0.9663, 0.4535, 0.9659], ["Ca", 0.1446, 0.2133, 0.6056], ["Ca", 0.3473, 0.648, 0.7109], ["Ca", 0.0131, 0.0979, 0.8438], ["O", 0.1675, 0.5981, 0.6837], ["Ca", 0.6322, 0.3455, 0.7133], ["O", 0.1653, 0.9219, 0.6826], ["Ca", 0.2303, 0.7049, 0.888], ["Ca", 0.7636, 0.5571, 0.6107], ["Y", 0.8022, 0.9347, 0.6077], ["Ca", 0.0703, 0.9593, 0.9404], ["Ca", 0.2373, 0.46, 0.6592]]}, "structure_after_r2scan": {"lattice_angstrom": [[9.567, 5.524, 0.0], [-9.567, 5.524, 0.0], [0.0, 0.0, 51.184]], "sites_fractional": [["Ga", 0.9876, 0.4901, 0.5497], ["Ga", 0.1772, 0.8276, 0.5481], ["Ga", 0.002, 0.0028, 0.5479], ["Ga", 0.1703, 0.3456, 0.5493], ["Ga", 0.3378, 0.6655, 0.5484], ["Ga", 0.3201, 0.1554, 0.5496], ["Ga", 0.5121, 0.4956, 0.5492], ["Ga", 0.6601, 0.8296, 0.5488], ["Ga", 0.5083, 0.0164, 0.548], ["Ga", 0.6682, 0.332, 0.5417], ["Ga", 0.845, 0.6821, 0.5497], ["Ga", 0.8385, 0.1605, 0.5487], ["N", 0.1624, 0.6539, 0.5363], ["N", 0.3349, 0.0002, 0.5353], ["N", 0.1659, 0.1737, 0.536], ["N", 0.3462, 0.5024, 0.5361], ["N", 0.4997, 0.8409, 0.5361], ["N", 0.4948, 0.3223, 0.5361], ["N", 0.6718, 0.668, 0.5363], ["N", 0.8305, 0.9924, 0.5354], ["N", 0.679, 0.1716, 0.5342], ["N", 0.8315, 0.5064, 0.536], ["N", 0.0132, 0.8398, 0.5357], ["N", 0.9978, 0.332, 0.5358], ["Ga", 0.166, 0.6646, 0.498], ["Ga", 0.3332, 0.0001, 0.4976], ["Ga", 0.1664, 0.1681, 0.498], ["Ga", 0.3349, 0.5001, 0.498], ["Ga", 0.5, 0.8344, 0.4979], ["Ga", 0.4969, 0.3317, 0.4972], ["Ga", 0.6676, 0.6672, 0.4981], ["Ga", 0.8328, 0.9986, 0.4976], ["Ga", 0.6684, 0.1654, 0.4964], ["Ga", 0.8354, 0.5032, 0.4972], ["Ga", 0.0022, 0.8347, 0.4978], ["Ga", 0.9998, 0.3331, 0.4979], ["N", 0.0, 0.5, 0.4849], ["N", 0.1667, 0.8333, 0.4849], ["N", 0.0, 0.0, 0.4849], ["N", 0.1667, 0.3333, 0.4849], ["N", 0.3333, 0.6667, 0.4849], ["N", 0.3333, 0.1667, 0.4849], ["N", 0.5, 0.5, 0.4849], ["N", 0.6667, 0.8333, 0.4849], ["N", 0.5, 0.0, 0.4849], ["N", 0.6667, 0.3333, 0.4849], ["N", 0.8333, 0.6667, 0.4849], ["N", 0.8333, 0.1667, 0.4849], ["Ga", 0.0, 0.5, 0.4467], ["Ga", 0.1667, 0.8333, 0.4467], ["Ga", 0.0, 0.0, 0.4467], ["Ga", 0.1667, 0.3333, 0.4467], ["Ga", 0.3333, 0.6667, 0.4467], ["Ga", 0.3333, 0.1667, 0.4467], ["Ga", 0.5, 0.5, 0.4467], ["Ga", 0.6667, 0.8333, 0.4467], ["Ga", 0.5, 0.0, 0.4467], ["Ga", 0.6667, 0.3333, 0.4467], ["Ga", 0.8333, 0.6667, 0.4467], ["Ga", 0.8333, 0.1667, 0.4467], ["N", 0.1667, 0.6667, 0.4342], ["N", 0.3333, 1.0, 0.4342], ["N", 0.1667, 0.1667, 0.4342], ["N", 0.3333, 0.5, 0.4342], ["N", 0.5, 0.8333, 0.4342], ["N", 0.5, 0.3333, 0.4342], ["N", 0.6667, 0.6667, 0.4342], ["N", 0.8333, 1.0, 0.4342], ["N", 0.6667, 0.1667, 0.4342], ["N", 0.8333, 0.5, 0.4342], ["N", 0.0, 0.8333, 0.4342], ["N", 1.0, 0.3333, 0.4342], ["Ga", 0.1667, 0.6667, 0.3959], ["Ga", 0.3333, 1.0, 0.3959], ["Ga", 0.1667, 0.1667, 0.3959], ["Ga", 0.3333, 0.5, 0.3959], ["Ga", 0.5, 0.8333, 0.3959], ["Ga", 0.5, 0.3333, 0.3959], ["Ga", 0.6667, 0.6667, 0.3959], ["Ga", 0.8333, 1.0, 0.3959], ["Ga", 0.6667, 0.1667, 0.3959], ["Ga", 0.8333, 0.5, 0.3959], ["Ga", 0.0, 0.8333, 0.3959], ["Ga", 1.0, 0.3333, 0.3959], ["N", 0.0, 0.5, 0.3834], ["N", 0.1667, 0.8333, 0.3834], ["N", 0.0, 0.0, 0.3834], ["N", 0.1667, 0.3333, 0.3834], ["N", 0.3333, 0.6667, 0.3834], ["N", 0.3333, 0.1667, 0.3834], ["N", 0.5, 0.5, 0.3834], ["N", 0.6667, 0.8333, 0.3834], ["N", 0.5, 0.0, 0.3834], ["N", 0.6667, 0.3333, 0.3834], ["N", 0.8333, 0.6667, 0.3834], ["N", 0.8333, 0.1667, 0.3834], ["Ga", 0.0, 0.5, 0.3452], ["Ga", 0.1667, 0.8333, 0.3452], ["Ga", 0.0, 0.0, 0.3452], ["Ga", 0.1667, 0.3333, 0.3452], ["Ga", 0.3333, 0.6667, 0.3452], ["Ga", 0.3333, 0.1667, 0.3452], ["Ga", 0.5, 0.5, 0.3452], ["Ga", 0.6667, 0.8333, 0.3452], ["Ga", 0.5, 0.0, 0.3452], ["Ga", 0.6667, 0.3333, 0.3452], ["Ga", 0.8333, 0.6667, 0.3452], ["Ga", 0.8333, 0.1667, 0.3452], ["N", 0.1667, 0.6667, 0.3327], ["N", 0.3333, 1.0, 0.3327], ["N", 0.1667, 0.1667, 0.3327], ["N", 0.3333, 0.5, 0.3327], ["N", 0.5, 0.8333, 0.3327], ["N", 0.5, 0.3333, 0.3327], ["N", 0.6667, 0.6667, 0.3327], ["N", 0.8333, 1.0, 0.3327], ["N", 0.6667, 0.1667, 0.3327], ["N", 0.8333, 0.5, 0.3327], ["N", 0.0, 0.8333, 0.3327], ["N", 1.0, 0.3333, 0.3327], ["H", 0.3333, 1.0, 0.3128], ["H", 0.1667, 0.1667, 0.3128], ["H", 0.3333, 0.5, 0.3128], ["H", 0.5, 0.8333, 0.3128], ["H", 0.6667, 0.6667, 0.3128], ["H", 0.6667, 0.1667, 0.3128], ["H", 0.8333, 0.5, 0.3128], ["H", 0.0, 0.8333, 0.3128], ["H", 1.0, 0.3333, 0.3128], ["Ga", 0.9914, 0.4915, 0.0008], ["Ga", 0.1637, 0.833, 0.0006], ["Ga", 0.9956, 0.9996, 0.0082], ["Ga", 0.171, 0.3335, 0.9991], ["Ga", 0.3227, 0.6698, 0.999], ["Ga", 0.3265, 0.1563, 0.9992], ["Ga", 0.4961, 0.5017, 0.9986], ["Ga", 0.6566, 0.8239, 0.9964], ["Ga", 0.5045, 0.0035, 0.0005], ["Ga", 0.6591, 0.3417, 0.9988], ["Ga", 0.8353, 0.6671, 0.0003], ["Ga", 0.8303, 0.1657, 0.9978], ["N", 0.1564, 0.663, 0.013], ["N", 0.3339, 0.9966, 0.0129], ["N", 0.1653, 0.1654, 0.0133], ["N", 0.3312, 0.5053, 0.0118], ["N", 0.4978, 0.832, 0.0117], ["N", 0.4884, 0.3308, 0.012], ["N", 0.6658, 0.6657, 0.0116], ["N", 0.8238, 0.9945, 0.0111], ["N", 0.6693, 0.1751, 0.0117], ["N", 0.8284, 0.4986, 0.0131], ["N", 0.999, 0.8346, 0.014], ["N", 0.9998, 0.3269, 0.0119], ["Ga", 0.1657, 0.6659, 0.0507], ["Ga", 0.3339, 0.9999, 0.0507], ["Ga", 0.1693, 0.1692, 0.0515], ["Ga", 0.3336, 0.5014, 0.05], ["Ga", 0.4995, 0.8327, 0.0499], ["Ga", 0.4988, 0.3335, 0.0501], ["Ga", 0.6662, 0.6665, 0.0499], ["Ga", 0.8286, 0.9991, 0.0507], ["Ga", 0.6674, 0.1689, 0.05], ["Ga", 0.8323, 0.4992, 0.0507], ["Ga", 0.0, 0.8312, 0.0519], ["Ga", 0.0002, 0.3322, 0.0501], ["N", 0.0, 0.5, 0.0632], ["N", 0.1667, 0.8333, 0.0632], ["N", 0.0, 0.0, 0.0632], ["N", 0.1667, 0.3333, 0.0632], ["N", 0.3333, 0.6667, 0.0632], ["N", 0.3333, 0.1667, 0.0632], ["N", 0.5, 0.5, 0.0632], ["N", 0.6667, 0.8333, 0.0632], ["N", 0.5, 0.0, 0.0632], ["N", 0.6667, 0.3333, 0.0632], ["N", 0.8333, 0.6667, 0.0632], ["N", 0.8333, 0.1667, 0.0632], ["Ga", 0.0, 0.5, 0.1015], ["Ga", 0.1667, 0.8333, 0.1015], ["Ga", 0.0, 0.0, 0.1015], ["Ga", 0.1667, 0.3333, 0.1015], ["Ga", 0.3333, 0.6667, 0.1015], ["Ga", 0.3333, 0.1667, 0.1015], ["Ga", 0.5, 0.5, 0.1015], ["Ga", 0.6667, 0.8333, 0.1015], ["Ga", 0.5, 0.0, 0.1015], ["Ga", 0.6667, 0.3333, 0.1015], ["Ga", 0.8333, 0.6667, 0.1015], ["Ga", 0.8333, 0.1667, 0.1015], ["N", 0.1667, 0.6667, 0.114], ["N", 0.3333, 1.0, 0.114], ["N", 0.1667, 0.1667, 0.114], ["N", 0.3333, 0.5, 0.114], ["N", 0.5, 0.8333, 0.114], ["N", 0.5, 0.3333, 0.114], ["N", 0.6667, 0.6667, 0.114], ["N", 0.8333, 1.0, 0.114], ["N", 0.6667, 0.1667, 0.114], ["N", 0.8333, 0.5, 0.114], ["N", 0.0, 0.8333, 0.114], ["N", 1.0, 0.3333, 0.114], ["Ga", 0.1667, 0.6667, 0.1522], ["Ga", 0.3333, 1.0, 0.1522], ["Ga", 0.1667, 0.1667, 0.1522], ["Ga", 0.3333, 0.5, 0.1522], ["Ga", 0.5, 0.8333, 0.1522], ["Ga", 0.5, 0.3333, 0.1522], ["Ga", 0.6667, 0.6667, 0.1522], ["Ga", 0.8333, 1.0, 0.1522], ["Ga", 0.6667, 0.1667, 0.1522], ["Ga", 0.8333, 0.5, 0.1522], ["Ga", 0.0, 0.8333, 0.1522], ["Ga", 1.0, 0.3333, 0.1522], ["N", 0.0, 0.5, 0.1647], ["N", 0.1667, 0.8333, 0.1647], ["N", 0.0, 0.0, 0.1647], ["N", 0.1667, 0.3333, 0.1647], ["N", 0.3333, 0.6667, 0.1647], ["N", 0.3333, 0.1667, 0.1647], ["N", 0.5, 0.5, 0.1647], ["N", 0.6667, 0.8333, 0.1647], ["N", 0.5, 0.0, 0.1647], ["N", 0.6667, 0.3333, 0.1647], ["N", 0.8333, 0.6667, 0.1647], ["N", 0.8333, 0.1667, 0.1647], ["Ga", 0.0, 0.5, 0.203], ["Ga", 0.1667, 0.8333, 0.203], ["Ga", 0.0, 0.0, 0.203], ["Ga", 0.1667, 0.3333, 0.203], ["Ga", 0.3333, 0.6667, 0.203], ["Ga", 0.3333, 0.1667, 0.203], ["Ga", 0.5, 0.5, 0.203], ["Ga", 0.6667, 0.8333, 0.203], ["Ga", 0.5, 0.0, 0.203], ["Ga", 0.6667, 0.3333, 0.203], ["Ga", 0.8333, 0.6667, 0.203], ["Ga", 0.8333, 0.1667, 0.203], ["N", 0.1667, 0.6667, 0.2155], ["N", 0.3333, 1.0, 0.2155], ["N", 0.1667, 0.1667, 0.2155], ["N", 0.3333, 0.5, 0.2155], ["N", 0.5, 0.8333, 0.2155], ["N", 0.5, 0.3333, 0.2155], ["N", 0.6667, 0.6667, 0.2155], ["N", 0.8333, 1.0, 0.2155], ["N", 0.6667, 0.1667, 0.2155], ["N", 0.8333, 0.5, 0.2155], ["N", 0.0, 0.8333, 0.2155], ["N", 1.0, 0.3333, 0.2155], ["H", 0.3333, 1.0, 0.2354], ["H", 0.1667, 0.1667, 0.2354], ["H", 0.3333, 0.5, 0.2354], ["H", 0.5, 0.8333, 0.2354], ["H", 0.6667, 0.6667, 0.2354], ["H", 0.6667, 0.1667, 0.2354], ["H", 0.8333, 0.5, 0.2354], ["H", 0.0, 0.8333, 0.2354], ["H", 1.0, 0.3333, 0.2354], ["O", 0.8379, 0.13, 0.5841], ["Y", 0.0934, 0.891, 0.6039], ["O", 0.6881, 0.3272, 0.6297], ["Ca", 0.7325, 0.3639, 0.7777], ["O", 0.9686, 0.08, 0.8015], ["O", 0.8648, 0.866, 0.919], ["Y", 0.841, 0.2752, 0.6116], ["Ca", 0.7433, 0.9722, 0.9314], ["O", 0.7821, 0.5636, 0.6832], ["Ca", 0.437, 0.8846, 0.6029], ["Y", 0.2606, 0.8117, 0.6613], ["O", 0.8736, 0.6858, 0.9656], ["Ca", 0.1652, 0.4327, 0.7744], ["Ca", 0.6997, 0.6699, 0.7093], ["O", 0.153, 0.84, 0.9652], ["O", 0.4977, 0.1983, 0.8599], ["O", 0.5099, 0.9452, 0.6906], ["Ca", 0.0231, 0.3287, 0.9436], ["Y", 0.7027, 0.084, 0.7182], ["Ca", 0.55, 0.0605, 0.8836], ["O", 0.2796, 0.1282, 0.5853], ["O", 0.4456, 0.8334, 0.9136], ["Y", 0.1471, 0.0831, 0.7821], ["Ca", 0.9349, 0.146, 0.6659], ["O", 0.3247, 0.9153, 0.8633], ["Ca", 0.9452, 0.7737, 0.8897], ["O", 0.0588, 0.627, 0.8524], ["O", 0.1616, 0.2554, 0.6828], ["O", 0.6338, 0.8095, 0.5847], ["Y", 0.6597, 0.2129, 0.9427], ["O", 0.1366, 0.0457, 0.7403], ["Y", 0.0476, 0.4514, 0.8293], ["O", 0.1912, 0.3194, 0.9637], ["Ca", 0.5647, 0.47, 0.6607], ["O", 0.6789, 0.529, 0.7428], ["O", 0.9805, 0.2009, 0.7386], ["O", 0.3899, 0.0134, 0.6359], ["O", 0.0622, 0.7308, 0.638], ["O", 0.3653, 0.3806, 0.6336], ["O", 0.7882, 0.2383, 0.6848], ["O", 0.736, 0.0464, 0.6372], ["O", 0.4885, 0.2378, 0.679], ["O", 0.1456, 0.8318, 0.9132], ["O", 0.8256, 0.1525, 0.9616], ["Y", 0.4741, 0.4287, 0.7601], ["Y", 0.1629, 0.8472, 0.8364], ["Ca", 0.4912, 0.1568, 0.8171], ["O", 0.0292, 0.0133, 0.6367], ["Y", 0.3672, 0.3113, 0.9418], ["O", 0.2512, 0.2582, 0.8562], ["Y", 0.0161, 0.6419, 0.9431], ["O", 0.2457, 0.5024, 0.816], ["Ca", 0.3245, 0.0574, 0.7169], ["O", 0.4904, 0.514, 0.9626], ["O", 0.9545, 0.3847, 0.79], ["O", 0.8183, 0.9026, 0.691], ["O", 0.2937, 0.1208, 0.964], ["O", 0.3956, 0.4861, 0.9114], ["O", 0.671, 0.6872, 0.6328], ["O", 0.8921, 0.7283, 0.5848], ["Ca", 0.9569, 0.8243, 0.6664], ["Ca", 0.1474, 0.5768, 0.604], ["O", 0.6349, 0.3634, 0.9634], ["O", 0.7241, 0.9622, 0.7494], ["Ca", 0.368, 0.3888, 0.8217], ["O", 0.6767, 0.163, 0.8001], ["O", 0.7603, 0.1873, 0.9076], ["O", 0.264, 0.3017, 0.7818], ["O", 0.4522, 0.1252, 0.9168], ["Ca", 0.7101, 0.625, 0.9388], ["Y", 0.1965, 0.2738, 0.724], ["Y", 0.2059, 0.3613, 0.8889], ["O", 0.5005, 0.61, 0.6868], ["Y", 0.4768, 0.598, 0.6071], ["O", 0.5389, 0.0878, 0.5815], ["O", 0.3788, 0.7066, 0.6371], ["O", 0.5559, 0.4782, 0.5843], ["Y", 0.3445, 0.9258, 0.941], ["O", 0.2514, 0.0004, 0.8053], ["O", 0.1683, 0.3866, 0.5838], ["Ca", 0.481, 0.2199, 0.6048], ["O", 0.9293, 0.4607, 0.5852], ["O", 0.1942, 0.1858, 0.9115], ["Y", 0.4311, 0.6575, 0.9392], ["O", 0.0743, 0.9451, 0.859], ["O", 0.4038, 0.2772, 0.7301], ["Ca", 0.2647, 0.1451, 0.6605], ["O", 0.5273, 0.0254, 0.9649], ["Ca", 0.9128, 0.9761, 0.7312], ["Ca", 0.6027, 0.8133, 0.6622], ["Y", 0.8268, 0.1355, 0.7792], ["O", 0.2988, 0.6919, 0.9636], ["O", 0.6363, 0.8001, 0.9602], ["Y", 0.5905, 0.1356, 0.6599], ["O", 0.1122, 0.4889, 0.9087], ["Ca", 0.9408, 0.4793, 0.6713], ["O", 0.3542, 0.6684, 0.5838], ["O", 0.3175, 0.4947, 0.7403], ["Y", 0.301, 0.1097, 0.8791], ["O", 0.5388, 0.3669, 0.7966], ["O", 0.0198, 0.3697, 0.6393], ["Ca", 0.9012, 0.4046, 0.8884], ["O", 0.8578, 0.5654, 0.9115], ["O", 0.0123, 0.3071, 0.8607], ["O", 0.6786, 0.2242, 0.7416], ["O", 0.0008, 0.0085, 0.5837], ["O", 0.2094, 0.8145, 0.5836], ["O", 0.9691, 0.4619, 0.9655], ["Ca", 0.1607, 0.221, 0.606], ["Ca", 0.3688, 0.6656, 0.7114], ["Ca", 0.0223, 0.1127, 0.8447], ["O", 0.1866, 0.613, 0.6845], ["Ca", 0.644, 0.3592, 0.7132], ["O", 0.1871, 0.9377, 0.6831], ["Ca", 0.2366, 0.7202, 0.8883], ["Ca", 0.7676, 0.5542, 0.609], ["Y", 0.8128, 0.9424, 0.6073], ["Ca", 0.0801, 0.9776, 0.9397], ["Ca", 0.2498, 0.4707, 0.66]]}, "definitions": "The barrier for holes is the channel's valence edge less the insulator's, and that for electrons is the insulator's conduction edge less the channel's. By our own rule, the glass's valence edge passes over one filled level for every 20 anions, which in oxides usually puts it 0.2 to 0.7 eV under the highest, and with nitrogen can put it further. Its conduction edge passes over up to as many empty levels that are spread over fewer than ten atoms.", "notes_on_the_results": {"caveats": ["Half or more of this design's stacks partly crystallised, so its mean barriers aren't those of a wholly amorphous insulator."]}, "run_times": ["r²SCAN and HSE06 on the channel's crystal (4 atoms): 11 s on 16 vCPUs (Intel Xeon).", "melt, quench and vibrations of the glass with PET-MAD, 6 runs (110 atoms): 2,236 to 2,325 s each on 4 vCPUs (AMD EPYC).", "r²SCAN relaxation of the glass in the DFT code, 6 runs (110 atoms): 191 to 569 s each on 16 vCPUs (Intel Xeon).", "levels of the glass in the DFT code, once with HSE06 and twice with dielectric-dependent PBE0, 6 runs (110 atoms): 421 to 804 s each on 16 vCPUs (Intel Xeon).", "melt and quench of the insulator on the channel with PET-MAD, 10 runs (287 atoms): 636 to 1,698 s each on 16 vCPUs (AMD EPYC, Intel Xeon).", "r²SCAN relaxation of the stack in the DFT code, 10 runs (377 atoms): 643 to 1,570 s each on 16 vCPUs (Intel Xeon)."]}